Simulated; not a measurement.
{"formula": "Ag2Ga2SeS3", "space_group": "C2", "property": "point defect", "of": {"defect": "Se vacancy"}, "method": {"name": "r²SCAN supercell at one k-point, searched from several starting structures in PBEsol, corrected for its size, and set against HSE06's band edges", "program": "VASP 6.6.1, with our DFT code for the band edges and the permittivity, and pydefect 0.10.1 for the correction", "known_error": "Seven anion vacancies' levels were 0.6 eV from measured ones on average; formation energies were 0.5 eV off for Schottky and Frenkel pairs, nearly all in halides, and a like calculation of neutral oxygen vacancies was 0.8 eV off."}, "notes": ["Charges from +2 to −2 were calculated, in a supercell of 48 atoms whose images lie 10.6 Å apart. There, at one mean-value k-point, away from Γ, VASP relaxed 14 defect structures with PBEsol, and then, with r²SCAN, the best at each charge that the defect held. A relaxation stops, often at its first step in the second functional, once it is predicted to gain under 4 meV more in the first or 8 meV in the second, and that gain is counted. One that runs out of steps may have up to 50 meV left. The size correction (after Kumagai and Oba) uses a static permittivity of 9.4 to 9.6 by axis.", "The remaining notes are on the crystal's structure and ground state.", "r²SCAN puts Cu's and Ag's filled d levels too high, so such a compound's gap is typically 0.6 to 1.1 eV too narrow, and can close."], "caution": "Some of these results are doubtful; see the notes after them.", "values": {"host_band_gap_eV": 2.03, "stable_charges": [2, 0, -1, -2], "transition_levels": [{"charges": "+2/0", "above_valence_band_eV": 0.7, "below_conduction_band_eV": 1.33}, {"charges": "0/-1", "above_valence_band_eV": 1.46, "below_conduction_band_eV": 0.57}, {"charges": "-1/-2", "above_valence_band_eV": 1.92, "below_conduction_band_eV": 0.11}], "formation_energy_with_fermi_level_at_valence_band_top_eV": {"+2": 0.42, "+1": 1.94, "0": 1.81, "-1": 3.28, "-2": 5.19}, "formation_energy_with_fermi_level_in_mid_gap_eV": 1.81, "growth_for_these_energies": {"favours_the_defect": "most", "chemical_potentials_from_elements_at_0_K_eV": {"Se": -0.78}, "in_equilibrium_with": ["elemental Ag", "solid AgGaS₂ from the Materials Project", "solid GaSe from the Materials Project"]}, "opposite_growth": {"chemical_potentials_from_elements_at_0_K_eV": {"Se": 0.0}, "in_equilibrium_with": ["elemental Se"], "adds_to_formation_energy_eV": 0.78}, "unpaired_electrons": {"+2": 0, "0": 0, "-1": 1, "-2": 0}, "capture_of_a_carrier": {"charge_before": -1, "captures": "hole", "zero_phonon_line_eV": 1.46, "relaxation_energy_eV": 0.24, "mean_phonon_energy_meV": 27, "huang_rhys_factor": 9.1, "classical_barrier_to_nonradiative_capture_eV": 1.55, "emission_peak_if_radiative_eV": 1.22, "emission_width_at_300_K_eV": 0.27}}, "structure": {"cell": {"a": 11.988, "b": 5.763, "c": 5.877, "beta": 118.54}, "sites": [["Ag", "4c", 0.135, 0, 0.871], ["Ga", "4c", 0.126, 0.4825, 0.3803], ["Se", "2a", 0, 0.7101, 0], ["S", "2b", 0, 0.2732, 0.5], ["S", "4c", 0.249, 0.2322, 0.2919]], "relaxed_in": "r²SCAN", "starting_structure": "a calculated one from the Materials Project"}, "ground_state": {"method": "r²SCAN", "program": "our DFT code", "energy_above_hull_meV_per_atom": 3, "magnetic_order": "none"}, "notes_on_the_results": {"notes": ["Aligned by the mean electrostatic potential, HSE06's valence-band top lies 0.45 eV below r²SCAN's, and its conduction-band bottom 0.22 eV above r²SCAN's, whose gap is 1.36 eV with the supercell's settings. Unless it is said below, a deep level stays put while those edges move, so its depth changes by that edge's shift.", "The level (+2/0) takes more than one electron at once (negative U), and there the charge +1 lies 0.82 eV higher.", "At a charge of +2, its 2 nearest Ga (at first 2.40 Å away) move about 0.75 Å outwards, and its 2 nearest Ag (at first 2.68 Å away) move about 0.5 Å outwards. At a charge of 0, one Ag atom nearby moves 1.5 Å towards the site, and then has 2 S at 2.64 to 2.96 Å, 2 Ag at 2.70 to 3.16 Å and 2 Ga at 2.76 to 2.84 Å, while one other Ag atom moves 1.3 Å towards the site. At a charge of −1, with one unpaired electron and 44% of the atoms' spin on two Ga and one Ag, one Ag atom nearby moves 1.4 Å towards the site, and then has 2 Ga at 2.68 to 2.91 Å, 2 S at 2.69 to 2.88 Å and 2 Ag at 2.73 to 3.19 Å, while one other Ag atom moves 1.4 Å towards the site. At a charge of −2, one Ag atom nearby moves 1.4 Å towards the site, and then has 2 Ga at 2.58 to 2.99 Å, 2 S at 2.70 to 2.84 Å and 2 Ag at 2.78 to 3.15 Å, while one other Ag atom moves 1.4 Å towards the site.", "These energies put the crystal 3 meV per atom above its competing phases of other formulas, which is within the functional's error, so it is taken as level with them, which narrows the chemical potentials' range or fixes them.", "At a charge of −1 the defect can capture a hole from the valence-band top, which frees 1.46 eV. The atoms then move, by 3.7 amu^½ Å in mass-weighted distance, and give 0.24 eV to phonons, so the emission peaks at 1.22 eV. Of that relaxation, 0.08 eV is the correction for the cell's size, mostly for the ions' polarisation beyond it. The motion and its forces are only those within the cell. By the forces that set off that motion, the phonons' mean energy is 27 meV, and so the Huang–Rhys factor is 9.1. That makes the band 0.19 eV wide at half its height in the cold, and 0.27 eV at 300 K. The two states' parabolas cross 1.6 eV up, which is the classical barrier to capture without light. Any error in HSE06's gap passes into these energies. Stiff modes rule the phonons' mean energy, so the Huang–Rhys factor is a lower bound. In our tests in GaN, this method's emission peaks were 0.15 to 0.9 eV too low.", "That near the conduction-band bottom, and at so high a charge, (−1/−2) may not lie in the gap at all, given the error of the correction for the cell's size.", "These further numbers aren't settled. At a charge of +1 the search for a trapped electron found one that is bound by 0.62 eV, but only 24% of it lies on its leading atom. The distortion that traps the electron costs 0.50 eV, so that its light would peak at 0.91 eV.", "The level (−1/−2) lies inside r²SCAN's own conduction band, and would leave the gap if it moved with that edge to HSE06's. Only the nearest neighbours are listed, so longer bonds may be left out."]}, "run_times": {"this_property": ["Our DFT code, r²SCAN single point (8 atoms, 60 k-points): 12 s on 4 vCPUs (AMD EPYC).", "Our DFT code, HSE06 single point with band energies (8 atoms, 100 k-points, bands at 3 k-points): 99 s on 16 vCPUs (AMD EPYC).", "Our DFT code, r²SCAN single point with band energies (8 atoms, 5×5×5 k-mesh, bands at 4 k-points): 16 s on 4 vCPUs (AMD EPYC).", "Our DFT code, r²SCAN DFPT Γ-point phonons, permittivity and Born charges with their ground state (8 atoms, 128 k-points, 726-point k-mesh for the density and further k-points of its own for the field's response): 2.3 min on 16 vCPUs (AMD EPYC).", "pydefect, finite-size charge corrections, 19 runs: 2 to 4 s each on 4 vCPUs, summing to 56 s.", "Its runs, timed or not, include those on the perfect crystal, and any on an element, but not those behind its hull of competing phases."]}}